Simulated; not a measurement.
{"subject": "Diffusion of one F adatom on bare AlN(10-10)", "series": ["Adatoms on bare AlN(10-10), in which the adatom changes", "F adatoms on bare faces of compounds and semiconductors, in which the substrate changes"], "substrate": "The cell has Al₄₈N₄₈ and one adatom, in 10.56 × 9.95 Å at 118°, and is 24.4 Å high. The slab was cut from the bulk crystal, with 4 bilayers and a bare, relaxed back. The lowest 2 are held. Its lattice constants are r²SCAN+rVV10's. The clean slab was relaxed in each semilocal method, also from one random shake, which found nothing lower by over 0.02 eV.", "method": {"r²SCAN+rVV10": "Plane-wave PAW in the DFT code, with a cutoff of 570 eV (the middle of a smooth one), 2 × 2 k-points centred on Γ, Gaussian smearing of 0.01 eV extrapolated to zero, and a dipole correction. Spin is collinear, with a free moment. Each site and saddle is converged to 0.03 eV/Å on DFT's own forces, and each saddle's DFT curvature along its path is negative or nearly zero, unless a doubt says otherwise. Forces had an SCF tolerance of 1e-6 eV an atom, which is looser than the default. Each energy had the default, and the program's search for lower electronic states.", "rev-vdW-DF2": "Converged in the same way in the same cell, with a cutoff of 510 eV. Its points began at r²SCAN+rVV10's, and it had no search of its own for other sites or paths.", "PBEsol": "Converged in the same way in the same cell, with a cutoff of 510 eV. Its points began at r²SCAN+rVV10's, and it had no search of its own for other sites or paths.", "HSE06+D3(BJ)": "Single points on r²SCAN+rVV10's structures, at 510 eV, with the search for lower electronic states. D3 has its published weights, under which its coefficients can jump along a path, so the barriers are HSE06's without it. Only each route's highest saddle was repeated.", "search": "The learned potential PET-MAD-S v1.6.0, corrected to this case's 57 r²SCAN+rVV10 points, proposed the structures. From 14 unlike places it found 1 site and traced 2 paths between sites. Exchange with the surface's atoms isn't covered. Every energy here is DFT's, but which sites a saddle joins, and the stability of each point in other directions, rest on that corrected potential. Further rounds let routes stop at minima beneath the surface that lie above the lowest site, but DFT converged no lower route, so the sites and routes are the earlier rounds'.", "left_out": "The energies have no zero-point or thermal part, and no spin–orbit coupling. The cell is neutral, and the surface has no defects but those named."}, "known_errors": ["Against 87 measured barriers on flat faces, mostly of metals, r²SCAN+rVV10's median error is 26% (0.08 eV), more often too high than too low, which misses our mark of 20%. Between cases that share an adatom or a substrate and differ by over 0.1 eV, it has the right order in 169 of 186 pairs, with a mean error of 47% of the mean difference. The measurements have errors too, and those of different laboratories sometimes differ severalfold. Only 9 of them aren't on metals (Ge(001), Si(001), TiO2(110), graphene), and there the median error is 31% (0.09 eV), or 26% in PBEsol.", "Against 26 measured adsorption energies of metal atoms, nearly all on metals, r²SCAN+rVV10's median error is 26% (0.53 eV; always guessing the measured median gives 15%), and it binds too strongly in 21. That misses our mark of 10%.", "A harder search from other starts, begun on another potential, was made for 19 random cases of this sort (4 slower ones, on the less symmetric faces above all, had not ended, and may do worse). It changed 1 of 18 barriers by over 0.03 eV (+0.12 eV), and 3 more had a value in only one of the searches. Rearranged structures are only met by chance, and it met one over 0.1 eV below the usual search's lowest in 4 of those cases. In one its lowest site was 0.1 eV (3%) lower.", "Thicker or wider slabs of this sort weren't tried with an adatom."], "meanings": "An adsorption energy is from the clean slab and the free atom, and is negative where the atom binds. A barrier for hopping is the highest saddle on the lowest route that was found from the adatom's lowest site to a copy of it, less that site's energy. A structure counts as rearranged, and not as a site, if an atom of the slab has left its place, or if the adatom lies over 2 Å below where it would touch the slab from above (by covalent radii).", "doubts": ["Some of these results are doubtful; see the notes after them."], "energies_eV": {"barrier for hopping, in the easiest direction": {"r²SCAN+rVV10": 0.615, "rev-vdW-DF2": 0.39, "PBEsol": 0.359, "HSE06": 0.821}, "barrier for hopping, in any other direction": {"r²SCAN+rVV10": 3.163, "rev-vdW-DF2": 2.843, "PBEsol": 2.834, "HSE06": 3.207}, "adsorption energy": {"r²SCAN+rVV10": -4.808, "rev-vdW-DF2": -4.76, "PBEsol": -4.752, "HSE06+D3(BJ)": -4.569}}, "agreement_between_methods": ["The barrier for hopping spans 0.462 eV among these 4 methods, or 85% of their mean size.", "The adsorption energy spans 0.239 eV among these 4 methods, or 5% of their mean size.", "They agree on the sign of each energy that more than one of them gives."], "rates_per_second": {"about": "At 25, 100, 250 and 400 °C, for crossing one copy of that saddle from the site that its barrier counts from, by transition-state theory with no tunnelling or recrossing. Every method takes r²SCAN+rVV10's prefactors, which treat the adatom alone, on a held slab, as a quantum harmonic oscillator. The prefactors haven't been checked against measurements, and an error of 0.1 eV in a barrier changes a rate 49-fold at 25 °C and 5.6-fold at 400 °C.", "hopping, in the easiest direction": {"prefactor": "4.3e13, 3.9e13, 3.5e13, 3.4e13 (assumed to be that for hopping in any other direction, so these rates may be tenfold off or more)", "r²SCAN+rVV10": "1.7e3, 1.9e5, 4.2e7, 8.4e8", "rev-vdW-DF2": "1.1e7, 2.1e8, 6.1e9, 4.0e10", "PBEsol": "3.7e7, 5.5e8, 1.2e10, 6.9e10", "HSE06": "5.7e-1, 3.1e2, 4.3e5, 2.4e7", "fastest_over_slowest": "6.4e7, 1.7e6, 2.8e4, 2.9e3"}, "hopping, in any other direction": {"prefactor": "4.3e13, 3.9e13, 3.5e13, 3.4e13 (from vibrations of 3.7, 4.5 and 18.6 THz at the site, and 1.1 and 8.6 THz across the saddle)", "r²SCAN+rVV10": "1.5e-40, 7.3e-30, 1.2e-17, 7.0e-11", "rev-vdW-DF2": "3.8e-35, 1.5e-25, 1.4e-14, 1.7e-8", "PBEsol": "5.3e-35, 2.0e-25, 1.7e-14, 2.0e-8", "HSE06": "2.6e-41, 1.9e-30, 4.5e-18, 3.3e-11", "fastest_over_slowest": "2.0e6, 1.1e5, 3.9e3, 6.2e2"}}, "routes_in_r²SCAN+rVV10": {"barrier for hopping, in the easiest direction": "The route runs along [1-210]. On the corrected potential the route has 1 move, of 3.1 Å, and advances by (2.7, 1.5) Å. At its highest saddle it is mostly the surface's atoms that move.", "barrier for hopping, in any other direction": "The route runs across [1-210]. On the corrected potential the route has 1 move, of 5.0 Å, and advances by (2.3, -4.4) Å."}, "sites_and_saddles_in_r²SCAN+rVV10": {"lowest site": {"nearest_neighbours_A": "1 Al at 1.66", "height_over_the_clean_slab's_outermost_atom_A": 1.73, "most_displaced_atom_of_the_slab": "Al, by 0.33 Å", "adatom's_Bader_charge_e": -0.89, "adatom's_Hirshfeld_moment_muB": 0.01, "cell's_moment_muB": 1.0, "highest_filled_and_lowest_empty_level_at_the_sampled_k_points_from_the_vacuum_eV": {"r²SCAN+rVV10": [-6.32, -5.27], "HSE06+D3(BJ)": [-6.83, -4.79]}, "atoms_around_the_adatom_A": "F 0.00 0.00 0.00; Al -0.12 0.22 -1.64; N -0.99 1.86 -1.94; N -1.22 -1.00 -2.57; N 1.51 0.46 -2.57; N 1.31 -2.46 -1.77; Al -2.92 -1.09 -1.91; Al 2.53 1.81 -1.91; Al -0.34 -2.67 -2.50; Al 2.41 -1.20 -2.50; Al -2.74 1.68 -2.56; Al 0.13 3.21 -2.56; N -3.76 0.45 -1.72; N 1.72 3.37 -1.72"}, "saddle of the hop in the easiest direction": {"energy_over_the_lowest_site_eV": 0.615, "nearest_neighbours_A": "1 Al at 1.92, 1 Al at 1.93", "height_over_the_clean_slab's_outermost_atom_A": 1.35, "most_displaced_atom_of_the_slab": "Al, by 0.30 Å", "adatom's_Bader_charge_e": -0.92, "adatom's_Hirshfeld_moment_muB": 0.0, "cell's_moment_muB": 1.0, "highest_filled_and_lowest_empty_level_at_the_sampled_k_points_from_the_vacuum_eV": {"r²SCAN+rVV10": [-5.61, -5.42], "HSE06+D3(BJ)": [-5.74, -5.15]}, "adatom's_rough_share_of_the_motion_along_the_path": 0.17, "atoms_around_the_adatom_A": "F 0.00 0.00 0.00; Al -1.28 -0.52 -1.34; Al 1.14 0.78 -1.34; N 0.24 -0.45 -2.39; N -2.27 1.02 -1.44; N 0.42 2.46 -1.44; Al 1.12 -2.09 -2.19; Al -1.23 2.30 -2.23; N 0.04 -3.32 -1.37; N 2.74 -1.87 -1.37; N -2.46 -1.83 -2.10; N 2.89 1.03 -2.10; Al -0.07 0.13 -4.08"}, "saddle of the hop in another direction": {"energy_over_the_lowest_site_eV": 3.163, "nearest_neighbours_A": "1 N at 2.08, 1 Al at 2.86, 1 Al at 3.07, 1 Al at 3.08", "height_over_the_clean_slab's_outermost_atom_A": 1.78, "most_displaced_atom_of_the_slab": "N, by 0.28 Å", "adatom's_Bader_charge_e": -0.6, "adatom's_Hirshfeld_moment_muB": 0.4, "cell's_moment_muB": 1.0, "highest_filled_and_lowest_empty_level_at_the_sampled_k_points_from_the_vacuum_eV": {"r²SCAN+rVV10": [-6.09, -4.04], "HSE06+D3(BJ)": [-6.79, -3.54]}, "adatom's_rough_share_of_the_motion_along_the_path": 0.87, "atoms_around_the_adatom_A": "F 0.00 0.00 0.00; N 0.15 -0.30 -2.05; Al 0.98 -1.86 -1.94; Al 1.27 1.02 -2.60; Al -1.57 -0.50 -2.60; Al -1.37 2.55 -1.93; N 2.88 1.18 -1.79; N -2.61 -1.75 -1.79; N 0.33 2.66 -2.61; N -2.41 1.19 -2.61; N 2.68 -1.75 -2.60; N -0.06 -3.21 -2.60"}}, "clean_surface": {"band_edges_on_a_Γ_centred_2x2_mesh_from_the_vacuum_eV": {"r²SCAN+rVV10": [-5.83, -2.68], "HSE06+D3(BJ)": [-6.3, -2.43]}, "the_same_at_the_k_points_of_the_adatom's_runs,_which_can_miss_the_edges": {"r²SCAN+rVV10": [-5.83, -2.68], "HSE06+D3(BJ)": [-6.3, -2.43]}}, "free_atom": {"moment_muB": {"r²SCAN+rVV10": 1.0, "rev-vdW-DF2": 1.0, "PBEsol": 1.0, "HSE06+D3(BJ)": 1.0}}, "notes_on_the_results": {"doubts": ["At the saddle of the hop in the easiest direction the curvature along the estimated path is +0.28 eV/Å² in PBEsol, so it may be a shallow dip beside a slightly higher saddle."]}, "run_times": ["r²SCAN+rVV10 relaxation of a clean slab (96 atoms): 56 s on 16 vCPUs (AMD EPYC).", "search for sites and paths on the learned potential PET-MAD-S v1.6.0 (97 atoms): 210 s on 8 vCPUs (AMD EPYC).", "r²SCAN+rVV10 single points that steer the search in the DFT code, 6 runs (97 atoms): 71 to 285 s each on 16 vCPUs (AMD EPYC, Intel Xeon).", "search for sites and paths on the learned potential PET-MAD-S v1.6.0, corrected to the DFT points so far, 5 runs (97 atoms): 134 to 991 s each on 8 vCPUs (AMD EPYC).", "r²SCAN+rVV10 points that settle a minimum, and its search for lower states, in the DFT code (97 atoms): 348 s on 16 vCPUs (AMD EPYC).", "r²SCAN+rVV10 points that settle a saddle, and its search for lower states, in the DFT code, 3 runs (97 atoms): 442 to 3,769 s each on 16 vCPUs (Intel Xeon).", "r²SCAN+rVV10 single point of a clean slab, with the search for lower states, in the DFT code (96 atoms): 49 s on 16 vCPUs (AMD EPYC).", "r²SCAN+rVV10 states of a free atom in the DFT code (1 atoms): 36 s on 8 vCPUs (AMD EPYC).", "r²SCAN+rVV10 single point of a clean slab, for its band edges, in the DFT code (96 atoms): 10 s on one H200.", "r²SCAN+rVV10 single points for the adatom's vibrations in the DFT code, 2 runs (97 atoms): 135 to 141 s each on 16 vCPUs (AMD EPYC).", "rev-vdW-DF2 relaxation of a clean slab, 2 runs (96 atoms): 24 to 69 s each on 16 vCPUs (AMD EPYC).", "rev-vdW-DF2 single point of a clean slab, with the search for lower states, in the DFT code (96 atoms): 47 s on 16 vCPUs (AMD EPYC).", "rev-vdW-DF2 states of a free atom in the DFT code (1 atoms): 24 s on 8 vCPUs (AMD EPYC).", "rev-vdW-DF2 points that settle a minimum, and its search for lower states, in the DFT code (97 atoms): 256 s on 16 vCPUs (Intel Xeon).", "rev-vdW-DF2 points that settle a saddle, and its search for lower states, in the DFT code, 2 runs (97 atoms): 169 to 849 s each on 16 vCPUs (Intel Xeon, Intel Xeon 6975P-C).", "PBEsol relaxation of a clean slab, 2 runs (96 atoms): 17 to 50 s each on 16 vCPUs (AMD EPYC).", "PBEsol single point of a clean slab, with the search for lower states, in the DFT code (96 atoms): 44 s on 16 vCPUs (AMD EPYC).", "PBEsol states of a free atom in the DFT code (1 atoms): 11 s on 8 vCPUs (AMD EPYC).", "PBEsol points that settle a minimum, and its search for lower states, in the DFT code (97 atoms): 129 s on 16 vCPUs (Intel Xeon 6975P-C).", "PBEsol points that settle a saddle, and its search for lower states, in the DFT code, 2 runs (97 atoms): 95 to 1,265 s each on 16 vCPUs (AMD EPYC, Intel Xeon).", "HSE06+D3(BJ) single point of a clean slab, with the search for lower states, in the DFT code (96 atoms): 28 s on one H100.", "HSE06+D3(BJ) states of a free atom in the DFT code (1 atoms): 23 s on 8 vCPUs (AMD EPYC).", "HSE06+D3(BJ) single point of a clean slab, for its band edges, in the DFT code (96 atoms): 8 s on one H100.", "HSE06+D3(BJ) single points, with the search for lower states, in the DFT code (97 atoms): 83 s on one H100."]}